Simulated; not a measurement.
{"formula": "LiTlAgBr3", "space_group": "P2_1/m", "property": "electric field gradients and quadrupole couplings", "method": {"name": "r²SCAN+rVV10", "program": "dft", "known_error": "In our tests on 74 crystals, 83 quadrupole couplings of various elements lay typically 10% from the measured ones, and within 25% four times in five, though small ones can be far off."}, "notes": ["The gradients are for atoms at rest. Vzz is the tensor's principal value of largest size. A coupling is the size of eQVzz/h, for the isotope's tabulated quadrupole moment Q (Stone, IAEA, INDC(NDS)-0833, 2021). A site's number counts its element's sites in the structure's order.", "Spin–orbit coupling is left out, which can move the gradients at and beside Tl. In our tests it moved some heavy elements' by next to nothing, and Bi's in Bi₂Se₃ by over half.", "We haven't compared a gradient at Tl with measurement, so the known error doesn't cover it.", "The remaining notes are on the crystal's structure and ground state.", "r²SCAN+rVV10 puts Cu's and Ag's filled d levels too high, so such a compound's gap is typically 1 to 2 eV too narrow, and can close."], "caution": "Some of these results are doubtful; see the notes after them.", "values": {"sites": {"Li": {"Vzz_1e21_V_per_m2": 0.024, "asymmetry": 0.84, "isotope": "7Li", "quadrupole_coupling_size_MHz": 0.023, "highest_NQR_line_MHz": 0.013}, "Tl": {"Vzz_1e21_V_per_m2": 5.3, "asymmetry": 0.52}, "Ag": {"Vzz_1e21_V_per_m2": -2.64, "asymmetry": 0.71}, "Br1": {"Vzz_1e21_V_per_m2": -5.36, "asymmetry": 0.09, "Vzz_axis": "at 14° to its shortest bond (to Li)", "isotope": "79Br", "quadrupole_coupling_size_MHz": 40.0, "highest_NQR_line_MHz": 20.0}, "Br2": {"Vzz_1e21_V_per_m2": 14.5, "asymmetry": 0.64, "Vzz_axis": "along a", "isotope": "79Br", "quadrupole_coupling_size_MHz": 108, "highest_NQR_line_MHz": 57.6}, "Br3": {"Vzz_1e21_V_per_m2": 12.8, "asymmetry": 0.14, "Vzz_axis": "towards a neighbouring Ag", "isotope": "79Br", "quadrupole_coupling_size_MHz": 95.3, "highest_NQR_line_MHz": 47.8}}}, "structure": {"cell": {"a": 8.419, "b": 4.088, "c": 9.835, "beta": 105.68}, "sites": [["Li", "2e", 0.1553, 0.25, 0.1123], ["Tl", "2e", 0.7114, 0.25, 0.2364], ["Ag", "2e", 0.5792, 0.25, 0.6001], ["Br", "2e", 0.036, 0.25, 0.8435], ["Br", "2e", 0.2425, 0.25, 0.4708], ["Br", "2e", 0.6154, 0.25, 0.8771]], "relaxed_in": "r²SCAN+rVV10", "starting_structure": "a calculated one from the Alexandria database"}, "ground_state": {"method": "r²SCAN+rVV10", "program": "dft", "energy_above_hull_meV_per_atom": 42, "magnetic_order": "none"}, "notes_on_the_results": {"notes": ["By Löwdin's projections, Br1's p orbital along the axis of Vzz holds 1.92 electrons, and the two across it 1.84 each on average; Br2's p orbital along the axis of Vzz holds 1.77 electrons, and the two across it 1.84 each on average; Br3's p orbital along the axis of Vzz holds 1.78 electrons, and the two across it 1.87 each on average. These counts move charge from anions to cations, so they compare only between sites with like neighbours, and to about 0.03 electron. In our tests an imbalance of under 0.2 electron followed the gradient poorly.", "Where the asymmetry is near 1, Vzz's sign and axis say little."]}, "run_times": {"this_property": ["r²SCAN+rVV10 single point with electric field gradients (12 atoms, 120 k-points): 14 s on 16 vCPUs (Intel Xeon).", "r²SCAN+rVV10 single point (12 atoms, 120 k-points): 11 s on 16 vCPUs (Intel Xeon).", "Together these used 6.7 vCPU-minutes."]}}